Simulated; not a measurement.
{"formula": "Ba6RhN2", "space_group": "C2/m", "property": "electric field gradients and quadrupole couplings", "method": {"name": "r²SCAN+rVV10", "program": "dft", "known_error": "In our tests on 74 crystals, none a known magnet or with a U, 83 quadrupole couplings lay typically 10% from the measured ones, but small ones can be far off, and in four salts with nearly degenerate d orbitals Fe's Mössbauer splittings were mostly 1.6 to 3 times too large."}, "notes": ["The gradients are for atoms at rest. Vzz is the tensor's principal value of largest size. A coupling is the size of eQVzz/h, for the isotope's tabulated quadrupole moment Q (Stone, IAEA, INDC(NDS)-0833, 2021). A site's number counts its element's sites in the structure's order.", "The gradients are those of the magnetic state, whose order, uneven filling of the orbitals or slight distortion can give a site a gradient or an asymmetry that the structure's symmetry forbids. Where it makes a site's atoms differ, the largest is given. An NQR line leaves out the hyperfine field of that order, which would split it."], "caution": "Some of these results are doubtful; see the notes after them.", "values": {"sites": {"Ba1": {"Vzz_1e21_V_per_m2": 13.6, "asymmetry": 0.21, "isotope": "137Ba", "quadrupole_coupling_size_MHz": 77.3, "highest_NQR_line_MHz": 38.9}, "Ba2": {"Vzz_1e21_V_per_m2": -3.76, "asymmetry": 0.59, "isotope": "137Ba", "quadrupole_coupling_size_MHz": 21.5, "highest_NQR_line_MHz": 11.4}, "Ba3": {"Vzz_1e21_V_per_m2": -13.4, "asymmetry": 0.59, "isotope": "137Ba", "quadrupole_coupling_size_MHz": 76.4, "highest_NQR_line_MHz": 40.3}, "Rh": {"Vzz_1e21_V_per_m2": 3.26, "asymmetry": 0.85}, "N": {"Vzz_1e21_V_per_m2": -0.61, "asymmetry": 0.22, "Vzz_axis": "at 19° to its shortest bond (to Ba)", "isotope": "14N", "quadrupole_coupling_size_MHz": 0.301, "highest_NQR_line_MHz": 0.242}}}, "structure": {"cell": {"a": 18.526, "b": 4.113, "c": 9.268, "beta": 108.8}, "sites": [["Ba", "4i", 0.167, 0, 0.1363], ["Ba", "4i", 0.1746, 0, 0.5447], ["Ba", "4i", 0.4854, 0, 0.7572], ["Rh", "2a", 0, 0, 0], ["N", "4i", 0.3273, 0, 0.655]], "relaxed_in": "r²SCAN+rVV10", "starting_structure": "a calculated one from the Alexandria database"}, "ground_state": {"method": "r²SCAN+rVV10", "program": "dft", "energy_above_hull_meV_per_atom": 18, "magnetic_order": "ferromagnetic", "kind_of_order_is_decided_in_this_method": false}, "notes_on_the_results": {"notes": ["By Löwdin's projections, N's p orbital along the axis of Vzz holds 1.38 electrons, and the two across it 1.37 each on average. These counts move charge from anions to cations, so they compare only between sites with like neighbours, and to about 0.03 electron. In our tests an imbalance of under 0.2 electron followed the gradient poorly.", "At Ba1, Ba2, Ba3 and Rh, a coarser mesh of k-points may change the gradient by up to a quarter, or by 0.04 × 10²¹ V/m² where it is small.", "Where the asymmetry is near 1, Vzz's sign and axis say little.", "The remaining notes are on the crystal's structure and ground state.", "The magnetic order is undecided, since no order with opposed spins was tried. DFT often gives a metal weak moments that the real one lacks, so this one's may not be real."]}, "run_times": {"this_property": ["r²SCAN+rVV10 single point with electric field gradients, 2 runs (9 atoms, spin-polarised): 3.7 min (648 k-points) and 6.6 min (1,323 k-points) on 16 vCPUs (AMD EPYC).", "r²SCAN+rVV10 single point, 2 runs (9 atoms, 288 k-points, spin-polarised): 2.3 to 2.5 min each on 16 vCPUs (AMD EPYC).", "Together these used 4.0 vCPU-hours."]}}